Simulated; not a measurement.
{"formula": "CaZn2", "space_group": "Fd-3m", "property": "Bader charges", "method": {"name": "r²SCAN, with Bader's analysis of the density", "program": "our DFT code", "known_error": "In our tests on over 100 crystals, our DFT code's and VASP's mean charges of an element differed by 0.01 e in the median, and by about 0.3 e at most, in perchlorates, where our DFT code's match a calculation with all the electrons."}, "notes": ["A Bader charge is not an oxidation state: in a salt it's usually smaller, and in an alloy it also counts how the atoms share the space.", "Our own script averages the atoms' charges, and gives any maximum of the density on a bond between two like atoms of a non-metal or metalloid to those atoms.", "Electrons between the atoms, as in an electride, count as an atom's unless the density has a maximum there."], "caution": "The crystal's structure or ground state is in some doubt; see the notes after the results.", "values": {"mean_charges_e": {"Ca": 1.29, "Zn": -0.65}, "mean_basin_volumes_Å3": {"Ca": 14.6, "Zn": 22.1}}, "structure": {"origin_choice": 2, "cell": {"a": 7.778}, "sites": [["Ca", "8a", 0.125, 0.125, 0.125], ["Zn", "16d", 0.5, 0.5, 0.5]], "relaxed_in": "r²SCAN", "starting_structure": "a calculated one from the Open Quantum Materials Database"}, "ground_state": {"method": "r²SCAN", "program": "our DFT code", "energy_above_hull_meV_per_atom": 41, "magnetic_order": "none"}, "notes_on_the_results": {"notes": ["The remaining notes are on the crystal's structure and ground state.", "The crystal lies 41 meV per atom above another structure of this formula, one from the Materials Project in space group Imma."]}, "run_times": {"this_property": ["Our DFT code, r²SCAN single point with Bader charges (6 atoms, 9×9×9 k-mesh): 11 s on 4 vCPUs (Intel Xeon)."]}}